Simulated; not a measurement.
{"material": "amorphous Ga₅₀In₃₁W₁₉ oxide", "nominal_atomic_percent": {"Ga": 17.95, "In": 11.13, "O": 64.09, "W": 6.82}, "how_its_cells_were_made": "The learned potential PET-MAD-S 1.6 cooled 6 melts of about 102 atoms (starting temperature 3000 to 3500 K) at 67 to 77 K/ps, with its pressure corrected to DFT's, to 45% of their starting temperature, and then to 300 K in a few ps. VASP, in r²SCAN+rVV10 without spin, then relaxed each glass's atoms and volume at 0 K. Springs kept the hot anions from pairing. So fast a quench leaves more disorder than a real glass has, and the composition may really crystallise or unmix.", "cell": "Number 1 of 5. One cell's values scatter about the glass's.", "atoms_in_the_cell": {"Ga": 17, "In": 11, "O": 63, "W": 7}, "structure": {"method": "A learned potential's quench, last relaxed in r²SCAN+rVV10 by our DFT code.", "cubic_cell_side_angstrom": 10.94, "positions_angstrom": {"Ga": [[4.52, 2.62, 1.41], [3.53, 5.26, 8.43], [2.19, 10.66, 8.25], [7.12, 6.79, 3.89], [0.79, 3.22, 7.32], [7.52, 8.5, 10.57], [6.74, 5.85, 8.66], [9.72, 7.45, 8.76], [6.4, 10.69, 1.88], [4.25, 2.03, 7.36], [4.75, 6.89, 6.0], [1.91, 7.57, 7.77], [2.63, 3.13, 9.94], [1.99, 5.4, 5.51], [9.18, 4.39, 9.05], [10.62, 1.3, 9.22], [6.03, 2.78, 9.44]], "In": [[0.04, 9.71, 0.25], [9.39, 4.49, 5.49], [9.08, 5.17, 1.66], [0.93, 5.88, 10.7], [5.56, 5.63, 0.9], [2.02, 9.1, 5.09], [4.89, 8.59, 8.82], [2.62, 1.35, 4.62], [7.76, 1.53, 4.04], [5.48, 9.7, 5.08], [3.45, 0.05, 0.33]], "O": [[4.09, 2.63, 5.61], [9.88, 5.36, 10.62], [9.38, 8.42, 10.32], [5.6, 7.64, 4.47], [4.75, 5.24, 5.11], [6.41, 10.91, 3.72], [2.63, 4.95, 10.1], [7.12, 1.41, 10.32], [2.71, 1.09, 7.19], [3.57, 10.39, 4.67], [8.51, 6.15, 8.41], [2.44, 7.96, 3.29], [9.9, 3.9, 3.2], [6.29, 6.95, 10.19], [3.75, 6.69, 1.12], [2.99, 2.1, 0.41], [0.84, 10.77, 9.5], [2.56, 4.39, 4.07], [9.97, 0.69, 0.22], [3.31, 7.16, 8.87], [7.21, 6.09, 2.14], [8.16, 3.48, 0.98], [1.29, 7.76, 0.53], [4.01, 2.18, 3.2], [4.29, 9.24, 1.39], [1.33, 2.25, 2.93], [1.91, 9.97, 1.22], [0.78, 2.68, 5.42], [4.82, 8.58, 6.77], [6.92, 9.24, 8.93], [5.19, 0.87, 1.1], [0.51, 6.9, 8.72], [0.33, 5.26, 4.76], [3.63, 10.15, 9.37], [10.76, 1.49, 7.35], [9.08, 8.51, 7.39], [10.2, 4.3, 7.47], [1.06, 4.73, 1.67], [8.2, 8.39, 3.93], [8.92, 2.44, 5.57], [5.78, 1.56, 8.12], [10.24, 9.57, 2.24], [9.38, 10.66, 6.15], [6.47, 3.19, 4.22], [0.99, 0.08, 5.02], [0.07, 8.33, 4.78], [9.76, 0.91, 3.81], [1.11, 2.68, 9.11], [4.05, 3.41, 8.67], [8.91, 0.22, 8.7], [7.23, 4.12, 9.01], [2.69, 7.05, 6.02], [10.11, 6.78, 2.49], [7.9, 5.77, 5.13], [7.84, 1.06, 1.93], [9.49, 2.7, 9.81], [2.18, 4.65, 7.19], [1.69, 9.26, 7.18], [7.12, 9.22, 1.18], [5.38, 3.66, 0.06], [4.76, 4.35, 2.41], [5.22, 5.89, 7.63], [6.83, 10.54, 6.48]], "W": [[8.5, 1.83, 0.37], [10.42, 1.06, 5.48], [0.85, 3.91, 3.24], [2.84, 8.18, 1.58], [8.17, 10.05, 7.57], [9.9, 8.29, 3.4], [4.77, 3.71, 4.17]]}}, "density": {"method": "The volume that VASP's r²SCAN+rVV10 gave after the learned potential's quench.", "known_error": "It was 4% from the measured density (root mean square) in 45 oxide glasses and dense films.", "g_per_cm3": 6.01}, "thermal_conductivity": {"method": "Calculated by the harmonic theory of Allen and Feldman, in r²SCAN+rVV10 without spin, by our plane-wave PAW DFT code. That relaxed the cell's atoms again at its volume, to 0.003 eV/Å, and found its force constants by perturbation theory, at 500 eV and Γ. They were interpolated to 4×4×4 wavevectors, with the long-ranged forces of the Born charges. A mode's diffusivity sums its couplings to the others by the heat flux, and we gave that sum's delta function a Gaussian's standard deviation of 1 meV, which is four spacings of the lower half of the modes. The modes have Bose–Einstein statistics, and the structure is frozen at every temperature. Anharmonicity, the long free paths of sound waves, any electrons' heat and a film's interfaces are left out.", "known_error": "It usually reads low, and it failed its check on films. For about 55 bulk oxide glasses at room temperature, it gave a median 0.8 of the measured value, and 0.65 to 1.1 for eight in ten. About a quarter of those were measured as diffusivities, which we multiplied by our own heat capacities. For 19 oxide and nitride films the median was 0.8 too, but that range was 0.5 to 1.6, and it predicted the changes between one laboratory's films no better than assuming none. In–Zn and In–Ga–Zn oxides read 0.45 to 0.75, and no oxide of Hf or Zr could be checked. Other temperatures are nearly unchecked, and the cold values can be much lower still, as Si₃N₄'s was at 100 K.", "at_300_k_w_per_m_k": 0.634, "along_x_y_and_z_at_300_k_w_per_m_k": [0.669, 0.639, 0.594], "by_temperature_w_per_m_k": {"100 K": 0.375, "150 K": 0.482, "200 K": 0.552, "250 K": 0.6, "300 K": 0.634, "400 K": 0.678, "500 K": 0.703, "600 K": 0.718}}, "dielectric_response": {"method": "Perturbation theory in r²SCAN+rVV10 by our DFT code, on a shifted 2×2×2 mesh, with the ions' part from the harmonic modes at Γ. One soft mode can dominate that part in a cell.", "known_error": "These weren't themselves checked against measurements. In 356 oxide cells both constants were a median 2% above those of a method in VASP, whose static constant erred by about 25% against measured oxides. That one was 1.6 to 1.8 times too high for five of nine films with much La or Zr, and only 0.4 to 0.6 of the four highest measured constants, those of Nb₂O₅, SrTa₂O₆, LaLuO₃ and a bismuth borate.", "electronic_dielectric_constant": 3.82, "static_dielectric_constant": 13.0, "mean_born_charges_e": {"Ga": 2.99, "In": 3.48, "O": -2.0, "W": 5.3}}, "notes_on_the_results": {"remarks": ["One melt gave no relaxation. The relaxation stalled."]}, "run_times": ["r²SCAN+rVV10 relaxation, perturbation theory with a field and Allen–Feldman sums in our DFT code (98 atoms): 489 s on 16 vCPUs (AMD EPYC)."]}